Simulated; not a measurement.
{"formula": "SrLaCuO4", "space_group": "I4mm", "property": "band gap and magnetic moments under pressure", "method": {"name": "r²SCAN, from cells of slightly less and more volume with the shape and atoms relaxed, at 0 K", "program": "dft", "known_error": "In our tests of r²SCAN on nine mostly stiff crystals without moments, the gap's dE/d ln V was on average 1.0 eV from the measured one and its dE/dP 7 meV per GPa, though a soft crystal's error per GPa can be many times that, and those tests say nothing of a magnet's slopes."}, "notes": ["The remaining notes are on the crystal's structure and ground state.", "r²SCAN can choose the wrong magnetic order, or give one to a crystal that really has none."], "caution": "Some of these results are doubtful; see the notes after them.", "structure": {"cell": {"a": 3.841, "c": 12.446}, "sites": [["Sr", "2a", 0, 0, 0], ["La", "2a", 0, 0, 0.279], ["Cu", "2a", 0, 0, 0.6364], ["O", "2a", 0, 0, 0.4691], ["O", "2a", 0, 0, 0.8027], ["O", "4b", 0, 0.5, 0.1441]], "relaxed_in": "r²SCAN", "starting_structure": "a calculated one from the Materials Project"}, "values": {"gap_slope_with_pressure_meV_per_GPa": -3.3, "gap_slope_with_log_volume_eV": 0.49, "least_direct_gap_slope_with_log_volume_eV": 0.49, "log_moment_slope_with_log_volume": 0.15, "hydrostatic_bulk_modulus_GPa": 147}, "ground_state": {"method": "r²SCAN", "program": "dft", "energy_above_hull_meV_per_atom": 0, "band_gap_eV": 0.68, "magnetic_order": "antiferromagnetic"}, "notes_on_the_results": {"notes": ["With 2% less and more volume (steps of 0.02 in ln V), and the shape and atoms relaxed, in the same magnetic order, the pressure changes by +3.08 and −2.81 GPa, which is a bulk modulus of 147 GPa. Each 1% of volume changes a by 0.35% and c by 0.31%.", "The r²SCAN gap changes by −10 meV when squeezed and by +9 meV when stretched, so dE/d ln V is 0.49 eV and dE/dP is −3.3 meV per GPa.", "The gap stays direct, so the least direct gap has nearly the same slope.", "The integral of the spin density's size, which is 0.19 μB per atom, changes by −0.32% when squeezed and by +0.27% when stretched, so d ln m/d ln V is 0.15.", "A slope of under 1 eV in the volume is within the method's error, so even its sign is unsure.", "The remaining notes are on the crystal's structure and ground state.", "Without a U, the gap in r²SCAN of a compound with moments on an open d shell can be several times too narrow."]}, "run_times": {"this_property": ["r²SCAN relaxation in a fixed cell, 6 runs (14 atoms, 200 k-points, spin-polarised): from 19 s (3 steps) to 33 s (4 steps) on 16 vCPUs (AMD EPYC), summing to 2.5 min.", "r²SCAN single point with band energies, 3 runs (14 atoms, 200 k-points, spin-polarised): from 17 s (bands at 48 k-points) to 19 s (bands at 47 k-points) on 16 vCPUs (AMD EPYC), summing to 54 s.", "Together these used 55 vCPU-minutes."]}}